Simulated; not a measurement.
{"material": "amorphous Si₀.₆Ti₀.₄O₂ on Ge", "family": "amorphous insulators on silicon, germanium and other cubic channels", "design": {"channel": "Ge", "host": "Si", "guest": "Ti", "share": 0.4, "nitrogen": 0}, "what": "one cell of amorphous Si₀.₆Ti₀.₄O₂", "formula": "Ti15O74Si22", "method": "Quenched from the melt with the learned potential PET-MAD, which also gave the vibrations, and relaxed with its cell in r²SCAN (our DFT code). The gap with vibrations is from one snapshot, so its difference from the gap at rest is noisy. A gap is at Γ. It passes over one filled level for every 20 anions, and up to as many empty ones that are spread over fewer than ten atoms. The optical permittivity is from r²SCAN in VASP.", "check_against_measurements": {"summary": "This method failed its check, against internal photoemission from one group on 12 channels and photoemission from seven groups on silicon. Between channels, a change in the insulator's conduction edge over the channel's valence edge was 0.68 eV off (root mean square), where 0.5 was allowed and predicting no change gives 0.70. A change of insulator was 0.69 eV off for electrons, against 0.64, and 0.87 for holes, against 0.92. Without silica, both were about twice as far off as predicting no change. Against internal photoemission, the conduction edges of insulators other than silica lay 0.5 eV too low on silicon, on average, and 0.5 eV too high on germanium. Barriers for holes were 0.7 eV too high on average, and Al₂O₃'s and HfO₂'s on silicon 0.9 to 2.3 eV too high. Nine of the alloy channels weren't compared, SiGe among them. The channel's gap, which the barrier for electrons subtracts, is unchecked, as are the density, the permittivity and the bonds.", "properties": {}}, "caveats": ["By our own rule, a cell is partly crystallised if its cations' strongest Bragg peak is over half a perfect crystal's. Glassy ones have 0.15 to 0.4 of it, and some lie between.", "The hybrid's gaps of these glasses can miss those of real films by about 2 eV either way. Silica's is 9.9 eV against a measured 8.9 (Afanas'ev and Stesmans, 2000)."], "quench_ps": 13.8, "partly_crystallised": false, "density_g_cm3": 2.278, "optical_permittivity_zz": 2.547, "gap_ev": {"r2scan": 3.835, "hse06": 5.138, "dielectric_dependent_pbe0": 7.39, "dielectric_dependent_pbe0_with_vibrations": 7.196}, "cations": {"Si": {"anions_around": 4.0, "median_bond_angstrom": 1.624}, "Ti": {"anions_around": 4.333, "median_bond_angstrom": 1.827}}, "largest_force_left_ev_angstrom": 0.051, "structure_from_learned_potential": {"lattice_angstrom": [[12.174, 0.0, 0.0], [0.0, 12.174, 0.0], [0.0, 0.0, 12.174]], "sites_fractional": [["O", 0.6547, 0.6458, 0.7945], ["Si", 0.0215, 0.2191, 0.6884], ["O", 0.1104, 0.2805, 0.3915], ["O", 0.046, 0.6765, 0.448], ["Si", 0.8931, 0.4994, 0.0121], ["O", 0.8531, 0.5909, 0.5229], ["Si", 0.3241, 0.4946, 0.3912], ["O", 0.6449, 0.4457, 0.8579], ["O", 0.4595, 0.8589, 0.2887], ["Ti", 0.9133, 0.0363, 0.8646], ["O", 0.3253, 0.49, 0.5228], ["O", 0.4604, 0.4834, 0.9803], ["O", 0.7636, 0.0936, 0.412], ["Ti", 0.9223, 0.0642, 0.1313], ["O", 0.6417, 0.385, 0.0581], ["O", 0.5131, 0.0797, 0.8746], ["O", 0.9141, 0.1547, 0.9896], ["Ti", 0.7156, 0.4126, 0.1805], ["Si", 0.5508, 0.8934, 0.5977], ["O", 0.108, 0.2797, 0.7627], ["O", 0.1305, 0.3799, 0.1907], ["Si", 0.7293, 0.5456, 0.8348], ["Si", 0.5904, 0.1685, 0.9333], ["O", 0.0208, 0.5327, 0.0234], ["Ti", 0.8735, 0.8693, 0.6478], ["O", 0.5877, 0.6981, 0.3151], ["O", 0.3146, 0.9974, 0.1934], ["O", 0.1442, 0.0584, 0.0771], ["Si", 0.11, 0.985, 0.6157], ["Ti", 0.3645, 0.1004, 0.9096], ["O", 0.1474, 0.9838, 0.4881], ["O", 0.0055, 0.5783, 0.6434], ["O", 0.0597, 0.6989, 0.2139], ["O", 0.2746, 0.541, 0.0933], ["O", 0.8935, 0.2913, 0.3999], ["Ti", 0.7609, 0.8525, 0.0234], ["O", 0.6152, 0.9983, 0.5456], ["Ti", 0.8491, 0.2518, 0.8986], ["O", 0.3013, 0.783, 0.7641], ["Si", 0.8733, 0.6044, 0.6568], ["O", 0.0219, 0.4621, 0.4499], ["Si", 0.2483, 0.9092, 0.4435], ["Ti", 0.1521, 0.4603, 0.0657], ["O", 0.8069, 0.5752, 0.9403], ["O", 0.9918, 0.2939, 0.5841], ["O", 0.9589, 0.1615, 0.2307], ["O", 0.7828, 0.0696, 0.1934], ["Ti", 0.8286, 0.1902, 0.3139], ["Si", 0.527, 0.592, 0.2619], ["O", 0.4415, 0.5377, 0.346], ["O", 0.0536, 0.0999, 0.6432], ["O", 0.4987, 0.7826, 0.8422], ["O", 0.8509, 0.7292, 0.6965], ["Si", 0.4079, 0.982, 0.2865], ["O", 0.8878, 0.3842, 0.9415], ["O", 0.2089, 0.829, 0.3461], ["O", 0.208, 0.478, 0.7457], ["O", 0.8561, 0.9637, 0.9888], ["O", 0.7036, 0.8243, 0.8931], ["O", 0.5125, 0.0615, 0.262], ["O", 0.53, 0.81, 0.4944], ["O", 0.292, 0.1895, 0.8286], ["O", 0.4132, 0.6031, 0.7456], ["Si", 0.313, 0.8737, 0.6682], ["O", 0.8584, 0.7548, 0.0786], ["O", 0.9743, 0.9307, 0.177], ["Si", 0.7154, 0.9801, 0.4574], ["Ti", 0.9984, 0.7946, 0.12], ["Si", 0.5615, 0.4032, 0.9535], ["O", 0.3457, 0.9929, 0.4047], ["O", 0.7322, 0.2813, 0.249], ["O", 0.2195, 0.9667, 0.6906], ["O", 0.2951, 0.3766, 0.3343], ["O", 0.2011, 0.3756, 0.9585], ["O", 0.6635, 0.9055, 0.3555], ["Si", 0.256, 0.1053, 0.1397], ["Ti", 0.3349, 0.4907, 0.6769], ["Si", 0.3914, 0.5801, 0.0433], ["Ti", 0.2364, 0.3391, 0.8135], ["O", 0.2908, 0.9659, 0.9208], ["O", 0.1016, 0.8234, 0.0149], ["O", 0.6268, 0.5061, 0.2478], ["O", 0.2864, 0.829, 0.5447], ["O", 0.4373, 0.9236, 0.6597], ["O", 0.5185, 0.2814, 0.9251], ["O", 0.8093, 0.5158, 0.7323], ["O", 0.8423, 0.4766, 0.1328], ["O", 0.6088, 0.1284, 0.0598], ["O", 0.8425, 0.9673, 0.756], ["Si", 0.9881, 0.5748, 0.5086], ["Si", 0.1901, 0.3087, 0.2876], ["Si", 0.5608, 0.8166, 0.3641], ["Ti", 0.6334, 0.0382, 0.1718], ["O", 0.6351, 0.836, 0.685], ["O", 0.3404, 0.1527, 0.0491], ["O", 0.2344, 0.5834, 0.3454], ["O", 0.0194, 0.8884, 0.6339], ["O", 0.4687, 0.622, 0.1445], ["O", 0.9156, 0.1901, 0.7742], ["Si", 0.6229, 0.7732, 0.8019], ["Si", 0.0061, 0.3302, 0.4568], ["O", 0.0512, 0.9973, 0.8629], ["O", 0.7126, 0.1938, 0.8843], ["Si", 0.3915, 0.7051, 0.8261], ["O", 0.8097, 0.9088, 0.5197], ["Ti", 0.1538, 0.9537, 0.9663], ["Ti", 0.1423, 0.6959, 0.3368], ["O", 0.2289, 0.1927, 0.2346], ["O", 0.3592, 0.6705, 0.9508], ["O", 0.6504, 0.9043, 0.1112], ["O", 0.3729, 0.3645, 0.7379]]}, "structure_after_r2scan": {"lattice_angstrom": [[12.039, -0.082, -0.022], [-0.082, 12.618, 0.186], [-0.022, 0.186, 12.093]], "sites_fractional": [["O", 0.6619, 0.6483, 0.8077], ["Si", 0.025, 0.2136, 0.687], ["O", 0.1087, 0.2838, 0.3932], ["O", 0.0414, 0.6641, 0.4364], ["Si", 0.8979, 0.4875, 0.0151], ["O", 0.8472, 0.5905, 0.5207], ["Si", 0.3205, 0.4954, 0.3858], ["O", 0.6488, 0.4509, 0.8624], ["O", 0.4602, 0.859, 0.282], ["Ti", 0.9102, 0.0373, 0.8576], ["O", 0.3176, 0.4906, 0.5185], ["O", 0.458, 0.4842, 0.974], ["O", 0.7593, 0.0833, 0.4034], ["Ti", 0.9308, 0.0708, 0.1325], ["O", 0.6345, 0.3956, 0.0684], ["O", 0.5148, 0.0937, 0.879], ["O", 0.9207, 0.1553, 0.9866], ["Ti", 0.7153, 0.4107, 0.1895], ["Si", 0.5505, 0.8811, 0.5933], ["O", 0.1067, 0.2695, 0.7699], ["O", 0.1289, 0.3684, 0.1858], ["Si", 0.7353, 0.5479, 0.8407], ["Si", 0.5917, 0.1807, 0.9369], ["O", 0.0274, 0.5202, 0.0227], ["Ti", 0.8788, 0.8682, 0.6473], ["O", 0.5841, 0.6972, 0.3119], ["O", 0.3135, 0.0046, 0.1988], ["O", 0.1388, 0.0669, 0.0853], ["Si", 0.1156, 0.9903, 0.6141], ["Ti", 0.3642, 0.1079, 0.9127], ["O", 0.1492, 0.9826, 0.4847], ["O", 0.0063, 0.5743, 0.6354], ["O", 0.0573, 0.7085, 0.2082], ["O", 0.2794, 0.5297, 0.098], ["O", 0.8898, 0.2806, 0.403], ["Ti", 0.7553, 0.8652, 0.0222], ["O", 0.6172, 0.9833, 0.541], ["Ti", 0.858, 0.2508, 0.8953], ["O", 0.2954, 0.789, 0.7746], ["Si", 0.8756, 0.6073, 0.6533], ["O", 0.0066, 0.4563, 0.4454], ["Si", 0.2458, 0.9028, 0.4462], ["Ti", 0.1578, 0.4506, 0.0634], ["O", 0.8163, 0.5687, 0.9463], ["O", 0.9954, 0.2934, 0.586], ["O", 0.9618, 0.1637, 0.2334], ["O", 0.7867, 0.0749, 0.1873], ["Ti", 0.8267, 0.1857, 0.3117], ["Si", 0.5329, 0.5887, 0.2627], ["O", 0.4421, 0.5349, 0.3441], ["O", 0.0629, 0.1034, 0.6366], ["O", 0.4972, 0.7722, 0.8415], ["O", 0.8608, 0.7286, 0.6899], ["Si", 0.4103, 0.9782, 0.2884], ["O", 0.8883, 0.3787, 0.9433], ["O", 0.2057, 0.8249, 0.3504], ["O", 0.1964, 0.4663, 0.7361], ["O", 0.8551, 0.9711, 0.9865], ["O", 0.6998, 0.8305, 0.8916], ["O", 0.5168, 0.0566, 0.2682], ["O", 0.5252, 0.8036, 0.49], ["O", 0.2984, 0.195, 0.8242], ["O", 0.3933, 0.6093, 0.743], ["Si", 0.311, 0.8732, 0.6727], ["O", 0.8498, 0.7704, 0.0833], ["O", 0.9724, 0.9384, 0.1839], ["Si", 0.7178, 0.9701, 0.4522], ["Ti", 0.9916, 0.8099, 0.1242], ["Si", 0.5619, 0.4084, 0.9561], ["O", 0.3508, 0.9784, 0.409], ["O", 0.7286, 0.2765, 0.2487], ["O", 0.2268, 0.9714, 0.6892], ["O", 0.2923, 0.3806, 0.3323], ["O", 0.2084, 0.3724, 0.9553], ["O", 0.6678, 0.8943, 0.3535], ["Si", 0.2547, 0.1108, 0.1463], ["Ti", 0.3259, 0.4945, 0.6736], ["Si", 0.3939, 0.5739, 0.0432], ["Ti", 0.2372, 0.3375, 0.8109], ["O", 0.288, 0.9781, 0.9259], ["O", 0.0937, 0.8412, 0.0166], ["O", 0.6372, 0.5091, 0.259], ["O", 0.2766, 0.8261, 0.5531], ["O", 0.4395, 0.9129, 0.6583], ["O", 0.5223, 0.2902, 0.9267], ["O", 0.8117, 0.5239, 0.7349], ["O", 0.8473, 0.4633, 0.1374], ["O", 0.6066, 0.1429, 0.0657], ["O", 0.8431, 0.9618, 0.7534], ["Si", 0.981, 0.5667, 0.5015], ["Si", 0.1907, 0.3068, 0.2886], ["Si", 0.5599, 0.8118, 0.3592], ["Ti", 0.6347, 0.0456, 0.1712], ["O", 0.6354, 0.8223, 0.6806], ["O", 0.3365, 0.1584, 0.051], ["O", 0.2329, 0.5832, 0.3361], ["O", 0.0249, 0.896, 0.6389], ["O", 0.4784, 0.6127, 0.1401], ["O", 0.9142, 0.1825, 0.7678], ["Si", 0.6237, 0.7689, 0.8039], ["Si", 0.0015, 0.3278, 0.4563], ["O", 0.0518, 0.0084, 0.8609], ["O", 0.7166, 0.2017, 0.8875], ["Si", 0.3834, 0.704, 0.828], ["O", 0.8181, 0.9078, 0.5159], ["Ti", 0.1495, 0.9682, 0.9721], ["Ti", 0.1419, 0.6946, 0.331], ["O", 0.2332, 0.1943, 0.2424], ["O", 0.3551, 0.6648, 0.9539], ["O", 0.6446, 0.9205, 0.1059], ["O", 0.3739, 0.3764, 0.7396]]}, "run_times": ["r²SCAN and HSE06 on the channel's crystal in our DFT code (8 atoms): 44 s on 16 vCPUs (Intel Xeon).", "melt, quench and vibrations of the glass with PET-MAD, 6 runs (111 atoms): 844 to 1,694 s each on 4 vCPUs (AMD EPYC, Intel Xeon).", "r²SCAN relaxation of the glass in our DFT code, 6 runs (111 atoms): 128 to 650 s each on 16 vCPUs (AMD EPYC).", "levels of the glass in our DFT code, once with HSE06 and twice with dielectric-dependent PBE0, 6 runs (111 atoms): 292 to 588 s each on 16 vCPUs (AMD EPYC, Intel Xeon).", "melt and quench of the insulator on the channel with PET-MAD, 10 runs (239 atoms): 868 to 1,263 s each on 16 vCPUs (AMD EPYC).", "r²SCAN relaxation of the stack in our DFT code, 10 runs (239 atoms): 219 to 522 s each on 16 vCPUs (AMD EPYC, Intel Xeon)."]}